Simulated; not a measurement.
{"formula": "SrHfZrIr2", "space_group": "I-4m2", "property": "optical response and colour of a metal", "method": {"name": "r²SCAN", "program": "dft", "known_error": "In our tests on 21 metals, its reflectance near 633 nm missed the measured one by 4 percentage points in the median, but by 19 to 28 in copper, TiN and AuAl₂, and in an earlier test by 38 in VN."}, "notes": ["The spectrum is that of independent particles, without local fields or spin–orbit coupling. The free electrons' damping isn't calculated, but taken as 0.1 eV. The transitions between bands are smeared by 0.1 eV, and their lifetimes, which would smooth peaks and dips, are left out.", "A reflectance is a flat surface's at normal incidence, and the colour is that of its mirror reflection in daylight. They and ε are means over polarisations. The film is free-standing and has that mean ε, and the sunlight is AM1.5G. The sphere is far smaller than the wavelength, and a value for a range is a mean over photon energy. The dip is the lowest clear local minimum from 390 to 750 nm, and its place is only rough.", "The lowest plasmon is taken as the first energy at which ε₁ rises through zero with an ε₂ under 2, or under 5 if that zero is sharp. The strongest peak of energy loss can lie far higher. Over 8 eV ε₁ often grazes zero, so the plasmon can be many eV wide, and another zero could have counted. Its energy hasn't been tested against measurement."], "values": {"unscreened_plasma_energy_of_free_electrons_eV": 3.32, "least_unscreened_plasma_energy_over_polarisations_eV": 3.06, "polarisation_of_plasmon_and_onset": "along c", "lowest_plasmon_eV": 10.6, "interband_onset_eV": null, "reflectance_percent": {"450 nm": 42, "550 nm": 44, "633 nm": 43, "650 nm": 43}, "permittivity_at_633_nm": {"ε1": 5.0, "ε2": 15}, "dip_in_reflectance": {"wavelength_nm": 390, "reflectance_percent": 38}, "interband_ε2": {"0.5 eV": 46, "0.75 eV": 29, "1 eV": 18, "1.25 eV": 14, "1.5 eV": 13, "2 eV": 14, "3 eV": 10, "5 eV": 11}, "colour_CIELAB": {"L*": 72, "a*": -2, "b*": 2, "C*": 3}, "sunlight_absorbed_by_an_opaque_piece_percent": 52, "daylight_through_a_10_nm_film_percent": 30, "width_of_hyperbolic_range_eV": 0.0, "absorption_of_a_small_sphere_in_water_um2_per_um3": {"400 to 700 nm": 14, "700 to 1350 nm": 7.9}, "mean_interband_ε2_from_800_to_2500_nm": 22}, "structure": {"cell": {"a": 4.52, "c": 11.202}, "sites": [["Sr", "2a", 0, 0, 0], ["Hf", "2c", 0, 0.5, 0.25], ["Zr", "2d", 0, 0.5, 0.75], ["Ir", "4e", 0, 0, 0.3815]], "relaxed_in": "r²SCAN", "starting_structure": "a calculated one from the Alexandria database"}, "ground_state": {"method": "r²SCAN", "program": "dft", "energy_above_hull_meV_per_atom": 57, "magnetic_order": "none"}, "notes_on_the_results": {"notes": ["The free electrons' plasma energy is 3.32 eV (3.1 across c and 3.8 along c). The plasmon is given for light polarised along c, where the crystal conducts best. That polarisation's ε₁ first rises through zero at 1.33 eV, but with an ε₂ of 15 that is too damped to count as a plasmon. The lowest zero that is sharp, or has little loss, is the plasmon at 10.60 eV.", "Up to 8 eV, the mean ε₂ of the transitions between bands has a local peak of 14 at 3.8 eV. For light polarised along c, the ε₂ of the transitions between bands is already over 1 at 0.3 eV, the lowest energy that is looked at, so no onset is given. A clear window, in which it stays under 1 just above the plasmon, is looked for only where the plasmon lies under 5 eV.", "At 633 nm, by axis, ε is 5.8 + 11i across c and 3.4 + 22i along c. Depending on the polarisation, it reflects 39% across c and 53% along c, a contrast of 14 points.", "The absorption of a small sphere of it in water has no strong, clear peak between 0.5 and 5 eV, but rises to 48 μm² per μm³ by 5 eV. The sphere's plasmon needs ε₁ near −3.5 and a small ε₂.", "From 4.16 eV to 5.39 eV, ε₁ is negative for one polarisation and positive for another, and that is the widest of several such stretches. But to count as hyperbolic it has to be larger in size than ε₂ in both, and no such range is 0.05 eV wide. Within that stretch it comes nearest at 4.73 eV, where ε is 3.5 + 13i across c and −2.7 + 9.6i along c."]}, "run_times": {"this_property": ["r²SCAN single point with independent-particle optics (5 atoms, 512 k-points, 100 bands, k·p interpolation between the k-points): 47 s on 4 vCPUs (AMD EPYC)."]}}